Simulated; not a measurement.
{"formula": "YPO4", "space_group": "P6_222", "property": "Bader charges", "method": {"name": "r²SCAN, with Bader's analysis of the density", "program": "our DFT code", "known_error": "In our tests on over 100 crystals, our DFT code's and VASP's mean charges of an element differed by 0.01 e in the median, and by about 0.3 e at most, in perchlorates, where our DFT code's match a calculation with all the electrons."}, "notes": ["A Bader charge is not an oxidation state: in a salt it's usually smaller, and in an alloy it also counts how the atoms share the space.", "Our own script averages the atoms' charges, and gives any maximum of the density on a bond between two like atoms of a non-metal or metalloid to those atoms.", "The remaining notes are on the crystal's structure and ground state.", "The gap in r²SCAN is typically 20 to 30% too narrow, by our tests."], "values": {"mean_charges_e": {"Y": 2.37, "P": 3.89, "O": -1.56}, "mean_basin_volumes_Å3": {"Y": 12.6, "P": 2.7, "O": 15.8}}, "structure": {"cell": {"a": 6.873, "c": 6.25}, "sites": [["Y", "3c", 0.5, 0, 0], ["P", "3d", 0.5, 0, 0.5], ["O", "12k", 0.1404, 0.4436, 0.3183]], "relaxed_in": "r²SCAN", "starting_structure": "a calculated one from the Alexandria database"}, "ground_state": {"method": "r²SCAN", "program": "our DFT code", "energy_above_hull_meV_per_atom": 50, "magnetic_order": "none"}, "notes_on_the_results": {"notes": ["The basins leave out 8% of the cell, where the density is under 0.001 electrons per bohr³.", "The remaining notes are on the crystal's structure and ground state.", "The crystal lies 50 meV per atom above another structure of this formula, a measured one (COD 1530427) in space group I4_1/amd."]}, "run_times": {"this_property": ["Our DFT code, r²SCAN single point with Bader charges (18 atoms, 6×6×6 k-mesh): 31 s on 4 vCPUs (Intel Xeon)."]}}